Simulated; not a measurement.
{"formula": "Fe2Mo3O12", "space_group": "Pbcn", "property": "surface energy and band edges", "of": {"face": "(0 1 0)", "termination": "4 O, with Mo at 1.03 Å and 2 Mo at 1.75 Å beneath it as cut"}, "method": {"name": "r²SCAN+U (U = 2.5 eV on Fe and 2.7 eV on Mo) on a slab", "program": "dft"}, "notes": ["The cut isn't flat, but goes round some atoms.", "The cut breaks 6.6 Fe–O (1.98 to 2.01 Å) bonds per nm², for the two new faces together.", "With a U, the d or f electrons at a face may have several states, and no other was sought.", "The slab is bare and stoichiometric. A learned potential (PET-OMat) chose its cut and starting positions, from which r²SCAN+U relaxed it.", "The remaining notes are on the crystal's structure and ground state.", "In our tests on oxides, the gap in r²SCAN with a U missed measured ones by 0.5 eV on average, and was about as often too wide as too narrow.", "r²SCAN+U can choose the wrong magnetic order, or give one to a crystal that really has none."], "caution": "Some of these results are doubtful; see the notes after them.", "structure": {"cell": {"a": 12.863, "b": 9.324, "c": 9.394}, "sites": [["Fe", "8d", 0.1198, 0.2508, 0.0364], ["Mo", "4c", 0, 0.5227, 0.25], ["Mo", "8d", 0.1457, 0.0992, 0.3776], ["O", "8d", 0.0239, 0.1747, 0.418], ["O", "8d", 0.0568, 0.37, 0.8832], ["O", "8d", 0.0967, 0.4118, 0.175], ["O", "8d", 0.1405, 0.0881, 0.9031], ["O", "8d", 0.1754, 0.133, 0.1971], ["O", "8d", 0.2409, 0.1751, 0.4897]], "relaxed_in": "r²SCAN+U (U = 2.5 eV on Fe and 2.7 eV on Mo)", "starting_structure": "a calculated one from the Materials Project", "slab": {"atoms": 136, "thickness_A": 18.6, "surface_cell": {"a": 9.39, "b": 12.86, "gamma": 90.0}}}, "values": {"surface_energy_J_per_m2": null, "ionisation_energy_eV": null, "electron_affinity_eV": null}, "ground_state": {"method": "r²SCAN+U", "program": "dft", "energy_above_hull_meV_per_atom": 0, "magnetic_order": "antiferromagnetic"}, "notes_on_the_results": {"notes": ["More than 3.5 Å below the face, neighbouring atoms move 0.7 Å against each other as the slab relaxes, so it may no longer be a piece of this crystal. So its figures are unreliable, and none is given as a value."], "on_the_method": {"known_error": "None applies, since it gives no value."}}, "run_times": {"this_property": ["The learned potential PET-OMat, first guess at the structure, which DFT may not use (68 atoms): 12 s on 4 vCPUs (Intel Xeon).", "The learned potential PET-OMat, screening and relaxations of candidate slabs, 6 runs: from 7 s (at most 96 atoms) to 22 min (at most 200 atoms, 8 faces) on 16 vCPUs (AMD EPYC), summing to 45 min.", "r²SCAN+U relaxation in a fixed cell, 4 runs (4 k-points, spin-polarised, cell with vacuum): from 1.7 min (68 atoms, 6 steps) to 12 min (136 atoms, 14 steps) on 16 vCPUs (Intel Xeon), summing to 35 min.", "r²SCAN+U single point, 8 runs (spin-polarised): from 38 s (68 atoms, 18 k-points) to 6.9 min (136 atoms, 9 k-points, cell with vacuum) on 16 vCPUs (Intel Xeon), summing to 23 min.", "r²SCAN+U single point with band energies, 2 runs (spin-polarised): 26 s (68 atoms, 8 k-points, bands at 1 k-point) and 13 min (136 atoms, 9 k-points, bands at 12 k-points, cell with vacuum) on 16 vCPUs.", "HSE06 single point with band energies (68 atoms, 4 k-points, bands at 3 k-points, spin-polarised): 89 s on 32 vCPUs (AMD EPYC).", "HSE06 single point (68 atoms, 4 k-points, spin-polarised, cell with vacuum): 5.7 min on 16 vCPUs (Intel Xeon).", "Together these used 33 vCPU-hours.", "These runs were for 3 cuts of its faces together."]}}